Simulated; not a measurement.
{"formula": "Rh3Pb2Se2", "space_group": "R-3m", "property": "Bader charges", "method": {"name": "r²SCAN, with Bader's analysis of the density", "program": "our DFT code", "known_error": "In our tests on over 100 crystals, our DFT code's and VASP's mean charges of an element differed by 0.01 e in the median, and by about 0.3 e at most, in perchlorates, where our DFT code's match a calculation with all the electrons."}, "notes": ["Sites are numbered by element in the order of the structure's list, and are given only where an element's atoms differ by 0.05 e or more.", "A Bader charge is not an oxidation state: in a salt it's usually smaller, and in an alloy it also counts how the atoms share the space.", "Our own script averages the atoms' charges, and gives any maximum of the density on a bond between two like atoms of a non-metal or metalloid to those atoms.", "Electrons between the atoms, as in an electride, count as an atom's unless the density has a maximum there.", "The values leave out spin–orbit coupling."], "structure": {"cell": {"a": 5.766, "c": 14.632}, "sites": [["Rh", "9d", 0.5, 0, 0.5], ["Pb", "3a", 0, 0, 0], ["Pb", "3b", 0, 0, 0.5], ["Se", "6c", 0, 0, 0.2872]], "relaxed_in": "r²SCAN", "starting_structure": "a calculated one from the Materials Project"}, "values": {"mean_charges_e": {"Rh": -0.16, "Pb": 0.69, "Se": -0.45}, "charges_of_unlike_sites_e": {"Pb1": 0.72, "Pb2": 0.66}, "mean_basin_volumes_Å3": {"Rh": 17.2, "Pb": 21.9, "Se": 22.5}}, "ground_state": {"method": "r²SCAN", "program": "our DFT code", "energy_above_hull_meV_per_atom": 0, "magnetic_order": "none"}, "run_times": {"this_property": ["Our DFT code, r²SCAN single point with Bader charges (7 atoms, 9×9×9 k-mesh): 21 s on 4 vCPUs (AMD EPYC)."]}}